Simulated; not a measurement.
{"material": "amorphous SiO₂/largely crystalline HfO₂ with an oxide layer of 50% Bi and 50% Rb", "family": "dipole layers between amorphous silica and largely crystalline hafnia", "design": {"dopant": "Rb", "codopant": "Bi", "share": 50}, "added_cations_1e14_per_cm2": {"Bi": 3.63, "Rb": 3.63}, "method": "Learned potentials made this structure. NEP89 quenched the two films, and PET-MAD relaxed them, and then, with every mass set to 25 u, melted the middle of the stack at 5000 K, held it at 3200 K for 4.5 ps, cooled it to 1400 K in 9 ps and then to 100 K, and relaxed it. r²SCAN at 500 eV (PAW, Γ point, dipole correction) then relaxed it for up to 12 steps, towards 0.12 eV/Å. Atoms tagged 0 stayed where the potentials put them, and those tagged 2 moved as one body. The undoped stacks' and crystalline oxides' values were calculated beforehand in the DFT code, with the same PAW files. A threshold shift is the vacuum step of a blank, which is the same stack with a layer of HfO₂, less this stack's.", "check_against_measurements": "This method missed its check: for six elements, differences between mean shifts were 0.32 V off, where 0.25 was allowed and predicting no change gives 0.44. That supports a large change's direction, and not its size. The other quantities are unchecked. No measured shift was compared for Bi. No measured shift was compared for Rb.", "limits": "There is no silicon channel, gate metal or fixed charge, and the layer was put at the interface by hand. The potentials have no explicit long-range electrostatics. PET-MAD's energies favour large dipoles more than r²SCAN's do, so it probably exaggerates differences between layers. The slab's free faces can set its gap. The melt's height is fixed by an assumed volume for each oxide, which the added thickness mostly repeats.", "note": "This is one small glass. Its step scatters from glass to glass by 0.6 to 1.2 V, depending on the layer, so only the mean of many is a prediction. A state's shares are as the DFT code divides it among the atoms, and another division would give other shares.", "zero_of_the_shifts": "The blank only adds HfO₂ to HfO₂, which should shift nothing, yet its vacuum step lies 0.26 ± 0.05 V from that of the stack with no layer, for an unknown cause. So the zero of these shifts is unsure by about that much, and those from the blank were mostly more negative than the measured ones.", "threshold_shift_of_all_cells_V": {"mean": -1.422, "standard_error": 0.084, "cells": 125, "mean_from_the_stack_with_no_layer": -1.171}, "r2SCAN": {"vacuum_step_hafnia_less_silica_eV": 0.115, "slab_gap_eV": 3.532, "highest_filled_state_shares": {"O": 0.95, "Si": 0.0, "Hf": 0.04, "Bi": 0.0, "Rb": 0.0}, "lowest_empty_state_shares": {"O": 0.45, "Si": 0.02, "Hf": 0.06, "Bi": 0.36, "Rb": 0.1}, "threshold_shift_V": -1.26, "largest_force_left_eV_per_angstrom": 1.718, "dopants": {"Bi": {"effective_coordination_number": 3.69, "oxygen_bond_angstrom": 2.168, "share_of_its_oxygens_on_Si": 0.0, "share_of_its_oxygens_on_Hf": 0.93}, "Rb": {"effective_coordination_number": 4.75, "oxygen_bond_angstrom": 2.898, "share_of_its_oxygens_on_Si": 0.25, "share_of_its_oxygens_on_Hf": 0.8}}, "Si_O_Si_bridges": 47, "oxygens_on_one_Si": 2, "O_O_bonds": 0}, "structure_from_the_learned_potentials": {"cell_angstrom": [10.5, 10.5, 30.0], "elements": "O O O O O O O O O Si O O Si Si O Si Si Si O O O O O O O Si O O O O O Si O O O O O O O O O O Si Si Si O Si O O O Si O O O Si Si O O Si Si Si O Si O Si Si O O Si O Si Si O Hf O O Hf Hf Hf O O Hf Hf O O O O Hf O O O O Hf Hf Hf Hf Hf O O O O Hf Hf O O O Hf O Hf O O O Hf Hf O O Hf O O Hf O Hf O O O Hf Hf O O O O O O Hf O O O O O O O O O O Bi O O Rb Rb Bi O Rb Bi Rb O O O O Bi O", "tags": "0110111011010100010100100010011100100001110011011111110100010000010011112111221212211112112211111122211222221222112122222212122111112212221211111111111111111111", "positions_angstrom": [[2.528, 2.356, 7.913], [2.929, 8.23, 11.034], [9.511, 0.648, 10.683], [9.384, 2.866, 5.64], [2.7, 2.641, 12.421], [0.609, 4.371, 11.918], [9.154, 10.242, 13.13], [5.701, 1.542, 8.298], [4.158, 2.051, 10.35], [1.733, 7.962, 10.041], [9.777, 0.232, 5.909], [0.897, 6.722, 10.718], [1.121, 2.605, 8.687], [9.415, 1.075, 12.254], [4.651, 5.591, 5.37], [5.046, 5.304, 8.524], [5.757, 1.38, 6.685], [9.873, 9.754, 9.908], [10.267, 6.33, 7.725], [8.186, 2.137, 12.625], [6.161, 8.542, 8.027], [0.676, 4.146, 8.53], [4.539, 8.336, 13.061], [8.3, 8.687, 6.358], [2.06, 7.514, 8.51], [2.782, 2.344, 6.294], [3.654, 0.108, 12.011], [6.246, 7.569, 5.584], [6.214, 5.723, 7.492], [9.152, 8.584, 10.732], [0.939, 9.386, 10.016], [10.338, 5.626, 11.194], [2.756, 3.814, 5.606], [6.211, 10.37, 6.211], [6.788, 2.151, 10.513], [10.495, 1.789, 7.845], [9.468, 9.701, 8.364], [2.093, 6.323, 6.201], [4.251, 1.66, 6.072], [5.26, 9.042, 10.455], [1.222, 2.31, 10.267], [7.12, 7.147, 10.291], [6.706, 8.83, 6.53], [8.045, 3.649, 6.226], [4.187, 9.036, 11.719], [5.317, 2.159, 12.698], [3.29, 5.213, 6.189], [7.532, 8.117, 12.749], [0.244, 1.893, 12.681], [4.803, 6.641, 9.403], [3.929, 1.686, 11.907], [5.524, 4.052, 9.389], [6.766, 0.057, 12.137], [9.174, 6.326, 12.107], [1.117, 7.121, 7.239], [6.729, 1.665, 12.034], [1.428, 1.684, 5.645], [7.371, 4.934, 5.398], [9.78, 4.975, 8.491], [1.221, 2.843, 11.788], [6.162, 5.963, 5.887], [6.855, 2.518, 6.25], [9.676, 9.382, 6.793], [8.59, 4.231, 7.666], [10.389, 1.69, 6.213], [5.857, 7.888, 9.502], [3.717, 4.89, 7.719], [0.492, 8.458, 6.548], [7.584, 9.663, 13.219], [9.349, 5.124, 10.015], [5.512, 2.46, 9.576], [8.21, 7.503, 11.428], [3.563, 9.115, 24.63], [4.263, 6.638, 17.444], [0.018, 0.256, 20.956], [7.168, 5.333, 20.918], [1.814, 2.715, 24.2], [1.815, 7.964, 24.197], [7.64, 8.657, 16.216], [7.066, 6.674, 24.566], [3.302, 2.754, 19.842], [3.563, 5.3, 23.099], [5.314, 7.963, 24.198], [2.338, 10.336, 18.888], [5.902, 7.079, 16.384], [5.051, 0.214, 19.044], [6.309, 9.825, 17.214], [0.068, 0.05, 23.099], [0.287, 5.558, 20.882], [2.745, 5.25, 18.572], [0.062, 3.865, 24.623], [5.313, 9.43, 22.81], [3.587, 10.222, 17.424], [3.611, 3.477, 17.642], [5.436, 6.462, 20.49], [6.552, 9.268, 19.261], [7.427, 5.896, 17.133], [8.503, 10.015, 19.251], [0.065, 6.676, 24.566], [3.566, 1.425, 24.572], [1.815, 4.179, 22.808], [5.098, 1.612, 20.453], [1.729, 1.213, 20.305], [8.817, 9.434, 22.806], [1.817, 1.452, 22.618], [8.818, 6.705, 22.612], [8.814, 2.713, 24.193], [0.065, 9.117, 24.624], [8.637, 1.214, 20.375], [7.062, 3.863, 24.619], [5.311, 1.451, 22.612], [7.066, 1.424, 24.563], [7.198, 3.862, 19.272], [1.912, 4.51, 20.266], [5.314, 6.702, 22.614], [5.537, 2.818, 18.601], [5.313, 2.714, 24.193], [8.814, 4.182, 22.805], [8.82, 1.454, 22.61], [0.064, 5.299, 23.098], [1.817, 6.701, 22.615], [7.065, 0.047, 23.097], [8.225, 2.219, 18.668], [3.564, 3.866, 24.626], [7.764, 7.818, 18.149], [7.064, 5.299, 23.098], [3.564, 0.048, 23.104], [0.725, 2.925, 20.228], [6.862, 7.888, 20.704], [1.821, 3.008, 17.082], [3.652, 5.46, 21.021], [3.52, 0.432, 21.1], [1.817, 9.428, 22.806], [8.816, 7.966, 24.194], [8.43, 6.802, 15.687], [3.564, 6.674, 24.57], [0.065, 1.424, 24.57], [5.312, 4.18, 22.804], [4.134, 4.902, 16.384], [7.065, 9.115, 24.623], [7.238, 3.981, 16.683], [0.131, 0.973, 18.417], [3.339, 8.284, 16.84], [9.368, 9.66, 16.449], [6.485, 1.709, 16.927], [6.976, 2.656, 20.825], [6.882, 0.185, 20.901], [2.23, 8.073, 20.403], [9.312, 4.439, 14.492], [0.524, 1.576, 16.432], [5.815, 5.492, 18.678], [5.3, 5.937, 13.854], [10.282, 9.415, 18.288], [1.99, 8.682, 14.311], [1.976, 0.133, 16.209], [4.296, 1.611, 16.721], [4.769, 7.835, 19.163], [8.62, 5.265, 18.704], [8.879, 6.76, 20.307], [7.049, 9.83, 14.678]]}, "structure_after_r2SCAN": {"cell_angstrom": [10.5, 10.5, 30.0], "elements": "O O O O O O O O O Si O O Si Si O Si Si Si O O O O O O O Si O O O O O Si O O O O O O O O O O Si Si Si O Si O O O Si O O O Si Si O O Si Si Si O Si O Si Si O O Si O Si Si O Hf O O Hf Hf Hf O O Hf Hf O O O O Hf O O O O Hf Hf Hf Hf Hf O O O O Hf Hf O O O Hf O Hf O O O Hf Hf O O Hf O O Hf O Hf O O O Hf Hf O O O O O O Hf O O O O O O O O O O Bi O O Rb Rb Bi O Rb Bi Rb O O O O Bi O", "tags": "0110111011010100010100100010011100100001110011011111110100010000010011112111221212211112112211111122211222221222112122222212122111112212221211111111111111111111", "positions_angstrom": [[2.528, 2.356, 7.913], [2.932, 8.156, 11.058], [9.492, 0.606, 10.74], [9.384, 2.866, 5.64], [2.655, 2.612, 12.394], [0.573, 4.349, 11.913], [9.124, 10.247, 13.241], [5.701, 1.542, 8.298], [4.115, 2.06, 10.33], [1.729, 7.928, 10.066], [9.777, 0.232, 5.909], [0.872, 6.672, 10.679], [1.121, 2.605, 8.687], [9.383, 1.05, 12.321], [4.651, 5.591, 5.37], [5.046, 5.304, 8.524], [5.757, 1.38, 6.685], [9.864, 9.74, 9.933], [10.267, 6.33, 7.725], [8.148, 2.106, 12.635], [6.161, 8.542, 8.027], [0.676, 4.146, 8.53], [4.65, 8.383, 13.061], [8.3, 8.687, 6.358], [2.06, 7.514, 8.51], [2.782, 2.344, 6.294], [3.59, 0.086, 11.993], [6.246, 7.569, 5.584], [6.214, 5.723, 7.492], [9.119, 8.58, 10.741], [0.924, 9.341, 10.026], [10.302, 5.601, 11.197], [2.756, 3.814, 5.606], [6.211, 10.37, 6.211], [6.727, 2.052, 10.556], [10.495, 1.789, 7.845], [9.468, 9.701, 8.364], [2.093, 6.323, 6.201], [4.251, 1.66, 6.072], [5.193, 9.082, 10.418], [1.179, 2.297, 10.26], [7.066, 7.208, 10.383], [6.706, 8.83, 6.53], [8.045, 3.649, 6.226], [4.162, 9.014, 11.722], [5.255, 2.096, 12.703], [3.29, 5.213, 6.189], [7.615, 8.116, 12.902], [0.231, 1.85, 12.701], [4.807, 6.645, 9.385], [3.888, 1.666, 11.884], [5.536, 4.034, 9.364], [6.722, -0.004, 12.294], [9.172, 6.336, 12.12], [1.117, 7.121, 7.239], [6.693, 1.599, 12.096], [1.428, 1.684, 5.645], [7.371, 4.934, 5.398], [9.78, 4.975, 8.491], [1.159, 2.812, 11.796], [6.162, 5.963, 5.887], [6.855, 2.518, 6.25], [9.676, 9.382, 6.793], [8.59, 4.231, 7.666], [10.389, 1.69, 6.213], [5.836, 7.91, 9.523], [3.717, 4.89, 7.719], [0.492, 8.458, 6.548], [7.576, 9.663, 13.42], [9.315, 5.117, 10.005], [5.498, 2.44, 9.595], [8.188, 7.54, 11.509], [4.606, 10.538, 25.627], [5.033, 7.985, 18.584], [1.042, 1.723, 21.844], [8.223, 6.814, 21.954], [2.857, 4.138, 25.196], [2.858, 9.387, 25.194], [7.887, 9.847, 16.735], [8.109, 8.097, 25.563], [4.39, 4.192, 20.942], [4.606, 6.723, 24.096], [6.358, 9.386, 25.195], [3.338, 12.104, 19.631], [6.618, 8.253, 17.364], [6.226, 1.707, 19.918], [6.65, 11.012, 17.81], [1.111, 1.473, 24.096], [1.233, 6.941, 21.912], [3.644, 6.696, 19.645], [1.105, 5.288, 25.62], [6.356, 10.853, 23.807], [4.681, 11.63, 18.251], [4.622, 4.8, 18.738], [6.422, 7.913, 21.504], [7.511, 10.623, 20.069], [8.286, 7.259, 18.1], [9.368, 11.586, 19.9], [1.108, 8.099, 25.563], [4.609, 2.848, 25.569], [2.858, 5.602, 23.805], [6.181, 2.986, 21.483], [2.839, 2.644, 21.287], [9.86, 10.857, 23.803], [2.86, 2.875, 23.615], [9.861, 8.128, 23.608], [9.857, 4.136, 25.189], [1.108, 10.54, 25.62], [9.644, 2.593, 21.396], [8.105, 5.286, 25.616], [6.354, 2.874, 23.609], [8.109, 2.847, 25.56], [8.245, 5.329, 20.445], [2.907, 5.934, 21.347], [6.357, 8.125, 23.611], [6.635, 4.277, 19.732], [6.356, 4.136, 25.19], [9.857, 5.605, 23.801], [9.863, 2.877, 23.607], [1.107, 6.722, 24.094], [2.86, 8.124, 23.611], [8.108, 1.47, 24.094], [9.447, 3.833, 19.855], [4.608, 5.289, 25.622], [8.553, 9.332, 18.794], [8.107, 6.722, 24.094], [4.608, 1.471, 24.1], [1.804, 4.317, 21.124], [7.924, 9.33, 21.526], [2.858, 4.267, 18.176], [4.689, 6.889, 22.026], [4.604, 1.77, 22.044], [2.86, 10.851, 23.803], [9.859, 9.389, 25.191], [9.054, 8.07, 16.462], [4.607, 8.097, 25.566], [1.108, 2.847, 25.566], [6.355, 5.603, 23.8], [4.957, 6.242, 17.484], [8.108, 10.538, 25.62], [8.109, 5.309, 17.586], [0.83, 2.234, 18.2], [4.12, 9.616, 17.982], [9.459, 11.096, 16.751], [7.598, 3.215, 18.116], [8.014, 4.073, 21.948], [7.935, 1.548, 21.877], [3.004, 9.641, 21.218], [9.778, 5.887, 15.062], [2.057, 2.98, 16.699], [6.776, 6.895, 19.735], [5.914, 6.817, 14.98], [10.663, 10.801, 18.4], [3.519, 9.763, 15.159], [3.495, 1.52, 16.626], [5.448, 3.184, 17.71], [5.694, 9.258, 20.21], [9.546, 6.803, 19.673], [9.925, 8.209, 21.329], [7.045, 9.835, 14.893]]}, "run_times": ["melt and quench of 2 cells with the learned potential PET-MAD, 64 runs (160 atoms): 1,852 to 6,949 s each on 4 vCPUs (AMD EPYC, Intel Xeon).", "r²SCAN relaxation, 125 runs (160 atoms): 99 to 931 s each on 16 vCPUs (AMD EPYC, Intel Xeon).", "HSE06 single point, 3 runs (160 atoms): 389 to 431 s each on 16 vCPUs (AMD EPYC)."]}